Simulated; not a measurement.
{"formula": "CrP2O6", "space_group": "C2/c", "property": "effective masses", "method": {"name": "r²SCAN+U without spin–orbit coupling or phonons, as the bare bands' conductivity masses, averaged over each edge's carriers at 300 K", "program": "The DFT code and BoltzTraP2 26.3.1"}, "notes": ["A carrier's mass is the harmonic mean over directions.", "The distance to the next band is the least at one k-point, among the states within 0.1 eV of the edge.", "The moments are held in their order, which a real crystal may have lost at 300 K. Another order, even of nearly the same energy, can halve or double a heavy mass.", "Values are capped at 50 mₑ. A heavier mass is only rough, and the interpolation's noise can make it far too light.", "These masses can depend strongly on the U, and with the same U two codes differed by a quarter in one of our tests. Real carriers in such a crystal may hop as small polarons, which are left out.", "Coordinates of k are in the reciprocal axes of the conventional cell.", "The remaining notes are on the crystal's structure and ground state.", "In our tests on oxides, the gap in r²SCAN with a U missed measured ones by 0.5 eV on average, and was about as often too wide as too narrow.", "r²SCAN+U can choose the wrong magnetic order, or give one to a crystal that really has none."], "caution": "Some of these results are doubtful; see the notes after them.", "structure": {"cell": {"a": 10.193, "b": 9.018, "c": 4.966, "beta": 109.51}, "sites": [["Cr", "4e", 0, 0.1118, 0.25], ["P", "8f", 0.2154, 0.4083, 0.2352], ["O", "8f", 0.1277, 0.0796, 0.658], ["O", "8f", 0.1509, 0.2598, 0.1846], ["O", "8f", 0.1558, 0.4958, 0.4508]], "relaxed_in": "r²SCAN+U (U = 1 eV on Cr)", "starting_structure": "a calculated one from the Materials Project"}, "values": {"electron_mass_mₑ": 4.9, "electron_masses_by_direction_mₑ": {"along a": 3.0, "along b": 3.7, "normal to the ab plane": "over 50"}, "electron_density_of_states_mass_mₑ": 8.5, "effective_density_of_conduction_states_at_300_K_per_cm3": 6.3e+20, "conduction_bottom_at": "zone-boundary point k = (0, 0, 0.5)", "distance_to_the_next_conduction_band_of_its_spin_eV": 1.16, "hole_mass_mₑ": 2.6, "hole_masses_by_direction_mₑ": {"along a": 1.5, "along b": 1.9, "normal to the ab plane": "over 50"}, "hole_density_of_states_mass_mₑ": 5.3, "effective_density_of_valence_states_at_300_K_per_cm3": 3.1e+20, "valence_top_at": "zone-boundary point k = (1, 0, −0.5)", "distance_to_the_next_valence_band_of_its_spin_eV": 1.19}, "ground_state": {"method": "r²SCAN+U", "program": "dft", "energy_above_hull_meV_per_atom": 79, "magnetic_order": "antiferromagnetic"}, "notes_on_the_results": {"notes": ["Electrons, whose edge lies at the zone-boundary point k = (0, 0, 0.5): 2.97 mₑ along a, 3.70 along b and 90 normal to the ab plane, with a harmonic mean of 4.86. Their density-of-states mass, with all bands and valleys, is 8.54 mₑ. At the edge's own wavevector, the next band of its spin lies 1.96 eV higher. Among the states within 0.1 eV of the edge, that vertical distance falls to about 1.16 eV.", "Holes, whose edge lies at the zone-boundary point k = (1, 0, −0.5): 1.54 mₑ along a, 1.95 along b and 650 normal to the ab plane, with a harmonic mean of 2.58. Their density-of-states mass, with all bands and valleys, is 5.29 mₑ. At the edge's own wavevector, the next band of its spin lies 1.30 eV lower. Among the states within 0.1 eV of the edge, that vertical distance falls to about 1.19 eV.", "HSE06 puts the conduction bottom at Γ, so the electrons' masses may differ from these.", "The gap of these bands, 1.51 eV, is well under HSE06's, 3.33, but HSE06 can overstate the gaps of such compounds, so either may be the nearer.", "The remaining notes are on the crystal's structure and ground state.", "Another structure of this formula, one from the Materials Project in space group C2/c too but with its atoms arranged differently, lies 28 meV per atom below the crystal."], "on_the_method": {"known_error": "We have no test on magnets or on bands as narrow as its electrons', whose masses depend strongly on the functional and the U, and whose real carriers often hop as small polarons."}}, "run_times": {"this_property": ["r²SCAN+U single point with band energies, 5 runs (18 atoms, 196 k-points, spin-polarised): from 29 s (bands at 1 k-point) to 1.8 min (bands at 320 k-points) on 16 vCPUs (AMD EPYC), summing to 5.4 min.", "BoltzTraP2, band interpolation and Boltzmann transport (18 atoms, 4 bands, 339 irreducible k-points): 4 s on 4 vCPUs (Intel Xeon).", "Together these used 86 vCPU-minutes."]}}